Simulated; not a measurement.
{"formula": "Mn2PdZn9", "space_group": "C2/m", "property": "orbital make-up of the electronic states", "method": {"name": "r²SCAN, with Löwdin's projections of the states", "program": "our DFT code", "known_error": "In our tests on 61 crystals, our DFT code and VASP agreed within 0.05 eV on a centre and 1 point on a share nine times in ten, but another choice of orbitals often changes a share by 10 to 60% of itself, and typically moves a centre by 0.1 eV, or by 0.3 for an early metal's d and 0.7 for a metal's p."}, "notes": ["Our DFT code projects the states on free atoms' orbitals, made orthogonal by Löwdin's method, and our own script averages over energy, so counts and shares are approximate.", "A shell's centre is the mean energy of the middle 80% of its filled states, over all its element's atoms, and its marks are the means around their 10% and 90% points. Its count includes its share of the bonds, so a formally empty shell has one too.", "In our tests against measurement (in arXiv:1505.05245 and arXiv:2007.11150), r²SCAN put the d states of Zn and Cd 1.6 to 3.2 eV too high.", "Energies are from the Fermi level, and states are counted down to −12 eV, or −17 for Zn 3d. A shell may have gaps between its marks, so its centre is a mean and needn't be a level. Weight in a distant band can pull a mark far out, and the centre too.", "Densities of states are of both spins, and are converged to about 5%, except beside narrow peaks and in dips. Those at the Fermi level are averaged over about 0.1 eV, so beside a steep edge they take in its tail.", "The remaining notes are on the crystal's structure and ground state.", "r²SCAN can give a metal moments that are too large, or that the real one lacks, and can choose the wrong order."], "caution": "Some of these results are doubtful; see the notes after them.", "structure": {"cell": {"a": 11.594, "b": 3.719, "c": 8.683, "beta": 115.75}, "sites": [["Mn", "4i", 0.0798, 0, 0.7416], ["Pd", "2a", 0, 0, 0], ["Zn", "2d", 0, 0.5, 0.5], ["Zn", "4i", 0.1671, 0, 0.5023], ["Zn", "4i", 0.2465, 0, 0.2453], ["Zn", "4i", 0.3337, 0, 0.0059], ["Zn", "4i", 0.4157, 0, 0.7519]], "relaxed_in": "r²SCAN", "starting_structure": "a calculated one from the Alexandria database"}, "values": {"filled_shells": {"Mn 3d": {"electrons_per_atom": 5.8, "centre_eV": -3.02, "lower_mark_eV": -4.7, "upper_mark_eV": -1.0}, "Pd 4d": {"electrons_per_atom": 9.6, "centre_eV": -3.52, "lower_mark_eV": -5.4, "upper_mark_eV": -2.1}, "Zn 3d": {"electrons_per_atom": 10.0, "centre_eV": -7.78, "lower_mark_eV": -8.4, "upper_mark_eV": -7.2}}, "states_at_the_fermi_level_per_eV_per_atom": 0.37, "mean_states_per_eV_per_atom_in_ranges_from_the_fermi_level": {"−1.5 to 0 eV": 0.34, "−0.3 to 0 eV": 0.38, "0 to 0.3 eV": 0.37, "0 to 1.5 eV": 0.36}, "shares_at_the_fermi_level_percent": {"Mn 3d": 35, "Pd 4d": 3, "Zn 3d": 2, "the rest": 59}, "states_at_the_fermi_level_per_eV_per_atom_of_its_element": {"Mn 3d": 0.79, "Pd 4d": 0.15, "Zn 3d": 0.01}}, "ground_state": {"method": "r²SCAN", "program": "our DFT code", "energy_above_hull_meV_per_atom": 49, "magnetic_order": "antiferromagnetic"}, "notes_on_the_results": {"notes": ["Within 1.5 eV of the Fermi level the density of states, per eV and atom and averaged over about 0.1 eV, is highest (0.40) at −0.10 eV. Within 1.5 eV of the Fermi level it is lowest (0.31) at −0.45 eV.", "The rest of the states lies in shells that aren't named, such as most elements' outer s, or in no orbital, as between the atoms. At the Fermi level it is so large that the named shells are a poor description. Most metals' empty p shells aren't projected on, so their neighbours' counts and shares take in part of that weight."]}, "run_times": {"this_property": ["Our DFT code, r²SCAN single point with density of states (12 atoms, 11×11×11 k-mesh, 19×19×19 k-mesh for the density of states, spin-polarised): 12 min on 16 vCPUs (AMD EPYC)."]}}